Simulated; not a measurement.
{"formula": "Ba3Sc2UO9", "space_group": "P-3m1", "property": "band gap", "method": {"name": "HSE06, without phonons or spin–orbit coupling, but for the values that name the coupling", "program": "dft", "known_error": "In our three tests on gaps that end in an empty f level, HSE06 without spin–orbit coupling lay 0 to 1.1 eV above the measured optical gap."}, "notes": ["The change that spin–orbit coupling makes to the gap is from HSE06 made self-consistent with it."], "structure": {"cell": {"a": 5.942, "c": 7.336}, "sites": [["Ba", "1a", 0, 0, 0], ["Ba", "2d", "1/3", "2/3", 0.314], ["Sc", "2d", "1/3", "2/3", 0.8486], ["U", "1b", 0, 0, 0.5], ["O", "3e", 0.5, 0, 0], ["O", "6i", 0.1647, 0.8353, 0.6643]], "relaxed_in": "r²SCAN", "starting_structure": "a calculated one, made by putting other elements into a structure from the Materials Project or the Crystallography Open Database and relaxing it with the learned potential PET-OMat"}, "values": {"band_gap_eV": 3.52, "gap_type": "direct", "valence_top_at": "L", "conduction_bottom_at": "L", "least_direct_gap_eV": 3.52, "band_gap_with_spin_orbit_eV": 3.39, "least_direct_gap_with_spin_orbit_eV": 3.39}, "ground_state": {"method": "r²SCAN", "program": "dft", "energy_above_hull_meV_per_atom": 0, "band_gap_eV": 1.97, "band_gap_with_spin_orbit_eV": 1.86, "magnetic_order": "none"}, "run_times": {"this_property": ["HSE06 single point with band energies, 2 runs (15 atoms): 46 s (18 k-points, bands at 1 k-point) and 48 s (48 k-points, bands at 4 k-points) on 16 vCPUs.", "HSE06+SOC single point with band energies (15 atoms, 18 k-points, bands at 1 k-point): 4.6 min on 16 vCPUs (Intel Xeon).", "Together these used 99 vCPU-minutes."]}}